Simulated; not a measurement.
{"title": "The resistivity that dilute Co adds to PtSi", "method": "Plane-wave PAW DFT in our DFT code, at 570 eV with a Fermi–Dirac smearing of 0.1 eV. In a small cell of 64 sites, PBEsol relaxed each defect from one or more shaken starts with no symmetry, and the lowest end was searched for lower electronic and magnetic states in each functional but LAK, which is run without spin, and only where PBEsol finds no moment. A moment that gains under 0.01 eV is dropped. That form, and up to two within 0.2 eV of it, were then relaxed with their symmetry held in a large cell of 192 sites at the crystal's own lattice, which chose between them. The resistivity is that of a lone defect in the infinite metal, to all orders in the large cell's self-consistent potential (on 3×3×3 k-points), and is averaged over its equivalent sites and orientations. One at.% is one defect for each 100 of the crystal's atoms. r²SCAN, RPBE and LAK take the same structure, scaled to their own volume of the crystal. The defects' moments point at random. It's the cold, dilute limit, with no phonons, clusters or Kondo effect, and with no spin–orbit coupling unless that is named.", "our tests": "In our r²SCAN tests on about ten symmetric defects in six good metals, a denser mesh or a smearing of 0.04 eV changed the resistivity by at most 2%, and a cell of half the size by at most 4% (or 5% for one very weak scatterer). On 28 impurities' places, about twice as many fresh starts of the same kinds found nothing lower by more than about 0.01 eV, but other kinds of start often did. The functionals' spread is no bound on the error. For about 270 defects that have a moment in a nonmagnetic host, a smearing of 0.03 eV in the final runs changed the values by a median 1.5%, but about one value in eight by over 10%. Where H, B, C, N, O, F, P, S, Cl or Ar stands for a host atom, it was also searched from farther off that site. That found a lower form or pair at about one site in five, as their records say. Other guests had that search only in a few roomy hosts. About 600 of the searched sites also had a wider search in VASP, which led to a still lower form or pair at about 4% of them, so some of the rest probably have one too.", "lab check": "This method passed its lab check on elemental metals. The main method differed from the measured residual resistivities of 67 solutes and vacancies, in 12 elemental metals, by 30% on average, where our limit for passing is 35%. The 6 vacancies were off by a factor of 1.6 on average (5 too high), and the 12 solutes in cobalt by a factor of 1.6 on average (11 too low). The worst was a magnetic solute, too low by a factor of 4.9 in r²SCAN, but within a quarter in three other functionals. The main method differed from 6 less certain values, among them Ru's only two, by a factor of 2.3 on average. We found no measurement for Rh, Ir or a compound.", "host": {"formula": "PtSi", "structure": "MnP type", "space group": "Pnma (62)", "a, b and c in PBEsol, Å": [5.58, 3.608, 5.919], "note": "In r²SCAN this crystal distorted by about 0.1 Å throughout its point defects' cells, so PBEsol relaxes it, and the other functionals only take that structure. In our separate runs the perfect crystal also has imaginary harmonic phonons in r²SCAN and RPBE, and very slight ones in PBEsol, though they hadn't converged with their meshes."}, "defects": [{"defect": "Co on the Si site", "the added resistivity in the dilute limit, in µΩ·cm per at.%, as a mean over directions": {"PBEsol": 32.7, "r²SCAN": 12.3, "RPBE": 22.7}, "the methods' range, as % of their mean": 90, "that resistivity along each axis, in PBEsol": {"a": 27.6, "b": 31.6, "c": 39.0}, "that resistivity from the small cell, in PBEsol": {"relaxed": 31.1, "with the host's atoms left on their sites": 30.7, "relaxed, with spin–orbit coupling": 35.2}, "the cell's moment, μB": {"PBEsol": 1.25, "r²SCAN": 1.89, "RPBE": 1.58}, "the atom's own moment along the cell's, μB": {"PBEsol": 1.23, "r²SCAN": 1.78, "RPBE": 1.52}, "the relaxed defect, in PBEsol": {"nearest atoms' distances from it, Å (and those of their sites in the perfect crystal)": ["2 Si at 2.40 (2.72)", "1 Pt at 2.57 (2.51)", "2 Pt at 2.59 (2.41)", "1 Pt at 2.60 (2.41)", "2 Pt at 2.78 (2.77)"], "largest move of a host atom, Å": 0.32, "distance from the site's middle, Å": 0.18, "swelling of the crystal at a fixed number of sites, Å³, from the stress": -3.6, "Bader charge, e": 0.17, "host atoms' median Bader charges, e": {"Si": 1.13, "Pt": -1.12}}, "search": {"starts": 1}, "doubts": ["Some of these results are doubtful; see the notes after them."], "notes_on_the_results": {"doubts": ["In PBEsol it lies 0.7 eV above two separate defects, Co on the Pt site and Pt on the Si site, so it's probably only metastable against parting into those.", "The functionals differ widely here. A magnetic defect's scattering depends on how near each puts its spin-split levels to the Fermi level, so the first one's value is no surer than the others'."]}}, {"defect": "Co on the Pt site", "the added resistivity in the dilute limit, in µΩ·cm per at.%, as a mean over directions": {"PBEsol": 1.19, "r²SCAN": 1.27, "RPBE": 1.25, "LAK": 1.46}, "the methods' range, as % of their mean": 21, "that resistivity along each axis, in PBEsol": {"a": 1.33, "b": 1.01, "c": 1.22}, "that resistivity from the small cell, in PBEsol": {"relaxed": 1.34, "with the host's atoms left on their sites": 1.41, "relaxed, with spin–orbit coupling": 1.65}, "the relaxed defect, in PBEsol": {"nearest atoms' distances from it, Å (and those of their sites in the perfect crystal)": ["2 Si at 2.31 (2.44)", "1 Si at 2.32 (2.44)", "1 Si at 2.36 (2.51)", "2 Si at 2.54 (2.63)", "1 Pt at 2.82 (2.85)", "1 Pt at 2.83 (2.89)", "2 Pt at 2.88 (2.91)"], "largest move of a host atom, Å": 0.16, "swelling of the crystal at a fixed number of sites, Å³, from the stress": -6.8, "Bader charge, e": -0.32, "host atoms' median Bader charges, e": {"Si": 1.12, "Pt": -1.12}}, "search": {"starts": 1}, "doubts": ["Some of these results are doubtful; see the notes after them."], "notes_on_the_results": {"doubts": ["Spin–orbit coupling, which these values lack, raises the small cell's by 23%."]}}], "where it sits": {"about": "Each place's energy over the lowest one's, in eV, with any host atom that it replaces returned to the crystal. Vibrations are left out, and this doesn't say how much dissolves. The energies depend on the host's chemical potentials, and are given at the two outer bounds, where one of its own point defects costs nothing. A compound that forms a second phase first can stop an eV or more short of either. A functional is left out if those defects lack it, or if in it they would form by themselves. A place that is lowest at both bounds is lowest at any composition, and otherwise these don't settle it.", "at the bound that is rich in Pt": {"on the Si site": {"PBEsol": 1.25, "r²SCAN": 1.17, "RPBE": 1.46}, "on the Pt site": {"PBEsol": 0.0, "r²SCAN": 0.0, "RPBE": 0.0}}, "at the bound that is rich in Si": {"on the Si site": {"PBEsol": 3.18, "r²SCAN": 2.28, "RPBE": 2.62}, "on the Pt site": {"PBEsol": 0.0, "r²SCAN": 0.0, "RPBE": 0.0}}, "halfway between those": {"on the Si site": {"PBEsol": 2.21, "r²SCAN": 1.72, "RPBE": 2.04}, "on the Pt site": {"PBEsol": 0.0, "r²SCAN": 0.0, "RPBE": 0.0}}}, "series": ["The resistivity of Co in place of an atom in conductors for wiring", "The resistivity of foreign atoms on the Si site of PtSi", "The resistivity of foreign atoms on the Pt site of PtSi"], "structures, in PBEsol": {"crystal": {"primitive vectors, Å": [[0.0, -3.6078, 0.0], [-5.5804, 0.0, 0.0], [0.0, 0.0, -5.9187]], "atoms, Å": ["Si -1.7996 -2.7058 -2.4607", "Si -3.7808 -0.9019 -3.4579", "Si -4.5898 -2.7058 -0.4986", "Si -0.9906 -0.9019 -5.42", "Pt -2.8051 -2.7058 -4.7822", "Pt -2.7753 -0.9019 -1.1365", "Pt -0.0149 -2.7058 -4.0958", "Pt -5.5654 -0.9019 -1.8229"], "supercell, in primitive vectors": [[-3, 2, 0], [-3, -2, 0], [3, 0, 2]]}, "Co on the Si site": {"place in the crystal, Å": [-1.8, -2.706, -2.461], "nearest atoms, from there": ["Co -0.173 0 -0.057", "Pt 1.834 0 -1.655", "Si -1.783 -1.587 -0.871", "Si -1.783 1.587 -0.871", "Pt -1.038 -1.894 1.475", "Pt -1.038 1.894 1.475", "Pt 1.807 1.821 0.635", "Pt 1.807 -1.821 0.635", "Pt -0.991 0 -2.528", "Si -2.718 0 1.924", "Si 2.737 0 1.919", "Si 0.786 -1.768 -2.941", "Si 0.786 1.768 -2.941", "Si 0.821 1.789 2.931", "Si 0.821 -1.789 2.931", "Si -0.002 -3.546 0.023", "Si -0.002 3.546 0.023", "Pt -1.01 0 3.651", "Pt -3.773 0 -1.657", "Si 3.58 1.789 -0.999", "Si 3.58 -1.789 -0.999", "Pt -3.753 -1.798 0.602", "Pt -3.753 1.798 0.602", "Pt -1.023 -3.51 -2.282", "Pt -1.023 3.51 -2.282", "Pt 1.771 -3.603 -1.639", "Pt 1.771 3.603 -1.639"]}, "Co on the Pt site": {"place in the crystal, Å": [-2.805, -2.706, -4.782], "nearest atoms, from there": ["Co 0.016 0 0.011", "Si -1.677 0 -1.57", "Si -0.923 -1.699 1.265", "Si -0.923 1.699 1.265", "Si 0.9 0 2.197", "Si 1.742 -1.758 -0.596", "Si 1.742 1.758 -0.596", "Pt -2.733 0 0.669", "Pt 2.754 0 0.687", "Pt 0.02 1.776 -2.25", "Pt 0.02 -1.776 -2.25", "Pt -0.014 -3.582 0.009", "Pt -0.014 3.582 0.009", "Si 1.01 0 -3.589", "Pt 0.037 -1.792 3.642", "Pt 0.037 1.792 3.642", "Si 3.777 0 -1.63", "Si -3.752 1.8 -0.64", "Si -3.752 -1.8 -0.64", "Si -1.79 3.601 -1.637", "Si -1.79 -3.601 -1.637", "Pt -2.725 -1.802 2.938", "Pt -2.725 1.802 2.938", "Si 0.995 -3.602 2.324", "Si 0.995 3.602 2.324", "Pt -2.751 1.778 -2.948", "Pt -2.751 -1.778 -2.948"]}}, "run_times": ["PBEsol relaxation of the perfect crystal in our DFT code (8 atoms): 22 s on 8 vCPUs (AMD EPYC).", "PBEsol relaxations from several starts, without symmetry, in our DFT code, 2 runs (64 atoms): 232 to 452 s each on 16 vCPUs (AMD EPYC, Intel Xeon).", "PBEsol search for lower electronic states in our DFT code, 2 runs (64 atoms): 443 to 816 s each on 16 vCPUs (AMD EPYC 9755, Intel Xeon Platinum 8259CL).", "r²SCAN stresses of the perfect crystal, for its volume, in our DFT code (8 atoms): 45 s on 8 vCPUs (AMD EPYC).", "r²SCAN search for lower electronic states in our DFT code, 2 runs (64 atoms): 592 to 752 s each on 16 vCPUs (AMD EPYC, Intel Xeon 6975P-C).", "RPBE stresses of the perfect crystal, for its volume, in our DFT code (8 atoms): 37 s on 8 vCPUs (AMD EPYC).", "RPBE search for lower electronic states in our DFT code, 2 runs (64 atoms): 385 to 646 s each on 16 vCPUs (AMD EPYC 9755, Intel Xeon).", "PBEsol relaxation in our DFT code, in which at least one calculation stopped for want of memory: 853 s on 16 vCPUs (AMD EPYC).", "PBEsol relaxation in our DFT code (192 atoms): 44 s on one H100.", "PBEsol residual resistivity in our DFT code, in which at least one calculation stopped for want of memory: 760 s on 16 vCPUs (Intel Xeon 6975P-C).", "PBEsol residual resistivity in our DFT code (192 atoms): 49 s on one H100.", "r²SCAN residual resistivity in our DFT code, in which at least one calculation stopped for want of memory: 1,154 s on 16 vCPUs (Intel Xeon).", "r²SCAN residual resistivity in our DFT code (192 atoms): 64 s on one H100.", "RPBE residual resistivity in our DFT code, in which at least one calculation stopped for want of memory, 2 runs: 152 to 691 s each on 16 vCPUs (Intel Xeon 6975P-C).", "RPBE residual resistivity in our DFT code, 2 runs (192 atoms): 21 to 53 s each on one H100.", "PBEsol residual resistivity in our DFT code, 5 runs (64 to 192 atoms): 147 to 590 s each on 16 vCPUs (AMD EPYC, Intel Xeon 6975P-C).", "PBEsol+SOC residual resistivity in our DFT code, in which at least one calculation stopped for want of memory: 185 s on 16 vCPUs (Intel Xeon).", "PBEsol+SOC residual resistivity in our DFT code (64 atoms): 48 s on one H100.", "PBEsol single point on the perfect supercell in our DFT code, 2 runs (64 to 192 atoms): 10 to 32 s each on 16 vCPUs (AMD EPYC).", "r²SCAN single point on the perfect supercell in our DFT code (192 atoms): 41 s on 16 vCPUs (AMD EPYC).", "RPBE single point on the perfect supercell in our DFT code (192 atoms): 35 s on 16 vCPUs (AMD EPYC).", "PBEsol stresses of the perfect crystal, for its volume, in our DFT code (8 atoms): 42 s on 8 vCPUs (AMD EPYC).", "PBEsol relaxation in our DFT code (192 atoms): 1,058 s on 16 vCPUs (AMD EPYC 9755).", "r²SCAN residual resistivity in our DFT code (192 atoms): 1,349 s on 16 vCPUs (Intel Xeon).", "LAK stresses of the perfect crystal, for its volume, in our DFT code (8 atoms): 73 s on 8 vCPUs (Intel Xeon).", "LAK residual resistivity in our DFT code, in which at least one calculation stopped for want of memory: 421 s on 16 vCPUs (Intel Xeon 6975P-C).", "LAK residual resistivity in our DFT code (192 atoms): 32 s on one H100.", "PBEsol+SOC residual resistivity in our DFT code (64 atoms): 755 s on 16 vCPUs (Intel Xeon)."]}